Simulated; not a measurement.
{"formula": "CaPd2Ge2", "space_group": "I4/mmm", "property": "electron–phonon coupling and superconductivity", "method": {"name": "Harmonic phonons and their coupling to the electrons by linear response in r²SCAN, without spin–orbit coupling, and then the isotropic Eliashberg equations, with an assumed μ* of 0.13, the conventional value (arXiv:cond-mat/9604124), which we take at the phonons' root mean square energy", "program": "dft", "known_error": "In our tests on 39 superconductors it gave 0.3 to 5.5 times the measured transition temperature, and typically 1.3 times, on 20 its λ was typically 1.5 times the value inferred from experiment, and a few metals that hardly superconduct, or don't, got transitions of up to 12 K."}, "notes": ["The mesh of phonons stands for a supercell 12 Å wide. The electrons' smearing of 0.4 eV, with which the phonons were calculated, can hide a weak charge-density wave. For the sums over the Fermi surface, the phonons and their coupling were interpolated onto a much denser mesh.", "Spin fluctuations are left out, and if they are strong here they would lower the transition, or remove it.", "Our own script gets the gap at 0 K, which is Δ and not 2Δ, from the isotropic transition by Mitrović's fit, the coherence length from that gap, and the penetration depth from λ and the plasma energy, as means over directions for a crystal without defects."], "caution": "The crystal's structure or ground state is in some doubt; see the notes after the results.", "values": {"electron_phonon_coupling_lambda": 0.6, "lambda_by_the_element_that_moves": {"Ca": 0.05, "Pd": 0.32, "Ge": 0.22}, "three_lowest_branches_share_of_lambda_percent": 52, "most_strongly_coupled_share_of_the_zone_that_gives_half_of_lambda_percent": 39, "superconducting_temperature_K": 1.7, "superconducting_temperature_at_other_mu_star_K": {"0.10": 2.5, "0.16": 1.0}, "superconducting_temperature_anisotropic_K": 1.8, "superconducting_temperature_by_mcmillans_formula_K": 1.9, "superconducting_temperature_by_allen_and_dynes_formula_K": 2.0, "superconducting_gap_meV": 0.25, "gap_spread_percent": 57, "london_penetration_depth_nm": 45, "coherence_length_nm": 340, "sommerfeld_coefficient_with_phonon_enhancement_mJ_per_K2_per_mol_of_formula_units": 9.3, "states_of_both_spins_at_fermi_level_per_eV_per_atom": 0.5, "plasma_energy_eV": 5.5, "root_mean_square_fermi_speed_1e6_m_per_s": 0.66, "coupling_weighted_logarithmic_mean_phonon_energy_meV": 11, "coupling_weighted_root_mean_square_phonon_energy_meV": 14, "lambda_times_mean_square_phonon_energy_meV2": 120, "phonon_energy_below_which_half_of_lambda_lies_meV": 9.4, "highest_phonon_energy_meV": 29}, "measured": ["The measured electron–phonon coupling is 0.51, by McMillan's formula, from the critical temperature, on a single crystal (Anand et al., arXiv:1403.4595, 2014).", "The measured superconducting critical temperature is 1.69 K, from the heat capacity, on a single crystal (Anand et al., arXiv:1403.4595, 2014).", "The measured Sommerfeld coefficient is 8.78 mJ/K² per mole of formula units, from 0.45 to 4.0 K, from the heat capacity, on a single crystal (Anand et al., arXiv:1403.4595, 2014).", "The coupling isn't measured directly. It is fitted to a tunnelling spectrum, or worked out from the critical temperature with an assumed Coulomb repulsion.", "A measured coefficient includes the enhancement of the electrons' mass by phonons and by spin fluctuations.", "Measured: Sommerfeld coefficient 1.76 mJ/(K² mol of atoms) (from 0.45 to 4.0 K, from the heat capacity, on a single crystal).", "Measured: electron–phonon coupling constant 0.51 (by McMillan's formula, inverted McMillan formula from Tc and the Debye temperature)."], "structure": {"cell": {"a": 4.294, "c": 10.165}, "sites": [["Ca", "2a", 0, 0, 0], ["Pd", "4d", 0, 0.5, 0.25], ["Ge", "4e", 0, 0, 0.3766]], "relaxed_in": "r²SCAN", "starting_structure": "a calculated one from the Materials Project"}, "ground_state": {"method": "r²SCAN", "program": "dft", "energy_above_hull_meV_per_atom": 0, "magnetic_order": "none"}, "notes_on_the_results": {"notes": ["The anisotropic transition temperature is from equations that let the gap vary over the Fermi surface, and follow the density of states away from the Fermi level. At a quarter of that temperature, the middle 90% of the states at the Fermi level have gaps of 0.19 to 0.35 meV, a spread of 57% of their mean.", "With an eighth of the points on the mesh for the Fermi surface, λ comes out 2% lower, and the transition 0.1 K lower. The full mesh's density of states is within 3% of the converged one. The phonons' own mesh wasn't refined. At q = (0.5, 0, 0.5) in the reciprocal axes of the cell that is given, where a distortion would double the primitive cell, the phonons are merely interpolated, so an instability there could be missed.", "The remaining notes are on the crystal's structure and ground state.", "Learned potentials relaxed some other structures of this formula and put them higher, and DFT didn't calculate them, so one may still be lower."]}, "run_times": {"this_property": ["r²SCAN single point, 2 runs (5 atoms): 5 s (128 k-points) and 9 s (972 k-points) on 4 vCPUs (AMD EPYC).", "r²SCAN relaxation (5 atoms, 400 k-points, 5 steps): 10 s on 4 vCPUs (AMD EPYC).", "r²SCAN DFPT electron–phonon coupling with its ground state, Boltzmann resistivity and Eliashberg equations (5 atoms, 432 k-points, 16-point q-mesh, 8,192-point fine k- and q-mesh): 46 min on 16 vCPUs (AMD EPYC).", "Together these used 12 vCPU-hours."]}}